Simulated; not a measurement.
{"formula": "Ba2VO4", "space_group": "I4/mmm", "property": "electric field gradients and quadrupole couplings", "method": {"name": "r²SCAN+U (U = 1 eV on V)", "program": "dft", "known_error": "In our tests on 74 crystals, none a known magnet or with a U, 83 quadrupole couplings lay typically 10% from the measured ones, but small ones can be far off, and in four salts with nearly degenerate d orbitals Fe's Mössbauer splittings were mostly 1.6 to 3 times too large."}, "notes": ["The gradients are for atoms at rest. Vzz is the tensor's principal value of largest size. A coupling is the size of eQVzz/h, for the isotope's tabulated quadrupole moment Q (Stone, IAEA, INDC(NDS)-0833, 2021). A site's number counts its element's sites in the structure's order.", "The gradients are those of the magnetic state, whose order, uneven filling of the orbitals or slight distortion can give a site a gradient or an asymmetry that the structure's symmetry forbids. Where it makes a site's atoms differ, the largest is given. An NQR line leaves out the hyperfine field of that order, which would split it.", "The remaining notes are on the crystal's structure and ground state.", "r²SCAN+U can choose the wrong magnetic order, or give one to a crystal that really has none.", "A U can give moments to a compound with one d electron that really has none, as it does the metal SrVO₃, and VO₂, whose ions really pair."], "caution": "The crystal's structure or ground state is in some doubt; see the notes after the results.", "structure": {"cell": {"a": 4.037, "c": 13.047}, "sites": [["Ba", "4e", 0, 0, 0.3596], ["V", "2a", 0, 0, 0], ["O", "4c", 0, 0.5, 0], ["O", "4e", 0, 0, 0.1441]], "relaxed_in": "r²SCAN+U (U = 1 eV on V)", "starting_structure": "a calculated one from the Alexandria database"}, "values": {"sites": {"Ba": {"Vzz_1e21_V_per_m2": -1.68, "asymmetry": 0.0, "isotope": "137Ba", "quadrupole_coupling_size_MHz": 9.6, "highest_NQR_line_MHz": 4.8}, "V": {"Vzz_1e21_V_per_m2": 1.22, "asymmetry": 0.0, "Vzz_axis": "along c (towards a neighbouring O)", "isotope": "51V", "quadrupole_coupling_size_MHz": 1.54, "highest_NQR_line_MHz": 0.33}, "O1": {"Vzz_1e21_V_per_m2": 5.72, "asymmetry": 0.29, "isotope": "17O", "quadrupole_coupling_size_MHz": 3.54, "highest_NQR_line_MHz": 1.05}, "O2": {"Vzz_1e21_V_per_m2": 0.46, "asymmetry": 0.0, "isotope": "17O", "quadrupole_coupling_size_MHz": 0.286, "highest_NQR_line_MHz": 0.086}}}, "ground_state": {"method": "r²SCAN+U", "program": "dft", "energy_above_hull_meV_per_atom": 21, "magnetic_order": "antiferromagnetic"}, "notes_on_the_results": {"notes": ["By Löwdin's projections, V's d orbitals hold 3.17 electrons, and dxy + dx²−y² − (dxz + dyz)/2 − dz² is +0.53, with z along the axis of Vzz. These counts move charge from anions to cations, so they compare only between sites with like neighbours, and to about 0.03 electron. A positive imbalance makes Vzz more positive, but uneven p orbitals, which aren't counted, often outweigh it.", "The remaining notes are on the crystal's structure and ground state.", "The crystal lies 21 meV per atom above another structure of this formula, one from the Materials Project in space group P2_1/c.", "The lowest calculated mixture of competing phases rests on the fitted energy of V, with which that metal's compounds are usually off by 0.1 eV for each of its atoms, and seldom by over 0.3. Alloys and other metal-rich compounds of V are left out in r²SCAN+U, and one of them might lower the mixture.", "The electrons with a U may settle in several states, and this is the lowest that a search found in this cell."]}, "run_times": {"this_property": ["r²SCAN+U single point with electric field gradients (14 atoms, 200 k-points, spin-polarised): 15 s on 16 vCPUs (AMD EPYC).", "r²SCAN+U single point (14 atoms, 200 k-points, spin-polarised): 14 s on 16 vCPUs (AMD EPYC).", "Together these used 7.7 vCPU-minutes."]}}